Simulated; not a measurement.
{"formula": "Ca5Si3", "space_group": "I4/mcm", "property": "surface energy and work function", "of": {"face": "(0 0 1)", "terminations": ["Si, with 2 Ca at 1.64 Å beneath it as cut", "2 Ca, with CaSi2 at 2.05 Å beneath it as cut"]}, "method": {"name": "r²SCAN on a slab", "program": "dft", "known_error": "In our r²SCAN tests, work functions were 0.2 eV too low on average and up to 0.7 (37 faces of 16 crystals), and five elements' mean surface energies within 21% of measurement; compounds' are untested."}, "notes": ["The surface stress is rough: in our test on one face of a metal, it went from 0.8 to 1.9 N/m with the mesh and the thickness.", "The cut breaks 17.1 Ca–Si (3.25 to 3.69 Å) and 6.8 Ca–Ca (3.60 Å) bonds per nm², for the two new faces together.", "The slab's two sides differ, so its energy and stress are their means, and any pair of numbers is in the order of the terminations.", "The slab is bare and stoichiometric. A learned potential (PET-OMat) chose its cut and starting positions, from which r²SCAN relaxed it, with its middle held. A reconstruction may have been missed, and no other thickness was tried."], "values": {"mean_surface_energy_J_per_m2": 1.04, "work_function_eV": [4.46, 3.1], "mean_tensile_surface_stress_averaged_over_directions_N_per_m": -0.6, "outer_atoms_move_out_from_slab_middle_A": [{"Si": -0.71}, {"Ca": 0.04}]}, "structure": {"cell": {"a": 7.644, "c": 14.757}, "sites": [["Ca", "4c", 0, 0, 0], ["Ca", "16l", 0.181, 0.681, 0.1391], ["Si", "4a", 0, 0, 0.25], ["Si", "8h", 0.3879, 0.8879, 0]], "relaxed_in": "r²SCAN", "starting_structure": "a measured one from the Crystallography Open Database", "slab": {"atoms": 32, "thickness_A": 14.8, "surface_cell": {"a": 7.64, "b": 7.64, "gamma": 90.0}}}, "ground_state": {"method": "r²SCAN", "program": "dft", "energy_above_hull_meV_per_atom": 0, "magnetic_order": "none"}, "notes_on_the_results": {"notes": ["Another cut of this face gives 0.92 J/m²."]}, "run_times": {"this_property": ["The learned potential PET-OMat, first guess at the structure, which DFT may not use (16 atoms): 9 s on 4 vCPUs (AMD EPYC).", "The learned potential PET-OMat, screening and relaxations of candidate slabs, 3 runs (at most 112 atoms): from 57 s (1 face) to 5.7 min (14 faces) on 16 vCPUs (AMD EPYC), summing to 7.9 min.", "r²SCAN relaxation in a fixed cell, 6 runs (cell with vacuum): from 20 s (32 atoms, 25 k-points, 4 steps) to 2.1 min (32 atoms, 20 k-points, 10 steps) on 16 vCPUs (AMD EPYC), summing to 6.9 min.", "r²SCAN single point, 10 runs: from 26 s (16 atoms, 576 k-points) to 85 s (32 atoms, 240 k-points) on 16 vCPUs (AMD EPYC), summing to 9.2 min.", "Together these used 6.4 vCPU-hours.", "These runs were for 6 cuts of its faces together."]}}